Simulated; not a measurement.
{"formula": "Fe15GaGe4", "space_group": "P4/mmm", "property": "electric field gradients and quadrupole couplings", "method": {"name": "r²SCAN", "program": "dft", "known_error": "In our tests on 74 crystals, none a known magnet or with a U, 83 quadrupole couplings lay typically 10% from the measured ones, but small ones can be far off, and in four salts with nearly degenerate d orbitals Fe's Mössbauer splittings were mostly 1.6 to 3 times too large."}, "notes": ["The gradients are those of the magnetic state, whose order, uneven filling of the orbitals or slight distortion can give a site a gradient or an asymmetry that the structure's symmetry forbids.", "The remaining notes are on the crystal's structure and ground state.", "r²SCAN can give a metal moments that are too large, or that the real one lacks, and can choose the wrong order."], "caution": "Some of these results are doubtful; see the notes after them.", "structure": {"cell": {"a": 3.659, "c": 18.276}, "sites": [["Fe", "1a", 0, 0, 0], ["Fe", "2e", 0, 0.5, 0.5], ["Fe", "2g", 0, 0, 0.1996], ["Fe", "2g", 0, 0, 0.3992], ["Fe", "4i", 0, 0.5, 0.0996], ["Fe", "4i", 0, 0.5, 0.2992], ["Ga", "1c", 0.5, 0.5, 0], ["Ge", "2h", 0.5, 0.5, 0.1992], ["Ge", "2h", 0.5, 0.5, 0.3996]], "relaxed_in": "r²SCAN", "starting_structure": "a calculated one from the Alexandria database"}, "values": {"sites": null}, "ground_state": {"method": "r²SCAN", "program": "dft", "energy_above_hull_meV_per_atom": 0, "magnetic_order": "ferromagnetic"}, "notes_on_the_results": {"notes": ["The gradients are for atoms at rest. Vzz is the tensor's principal value of largest size, in 10²¹ V/m², and η its asymmetry. C_Q is the size of eQVzz/h, for ⁶⁹Ga, which has spin 3/2 and Q = +171 mb (Stone, IAEA, INDC(NDS)-0833, 2021). A site's number counts its element's sites in the structure's order. None is given as a value, since a gradient at Ga didn't settle.", "The gradient at Ga didn't settle, since its Vzz of about +0.01 changes by 0.06 on a coarser mesh of k-points.", "Vzz at other sites: Fe1 −5.53, Fe2 −6.15, Fe3 −6.25, Fe4 −6.22, Fe5 −6.07, Fe6 −6.21, Ge1 +0.12, Ge2 +0.05. Vzz at Ge is unsure, since it changes much with the k-points.", "At another element's site that isn't called unsure, a coarser mesh of k-points may change the gradient by up to a quarter, or by 0.04 × 10²¹ V/m² where it is small."]}, "run_times": {"this_property": ["r²SCAN single point with electric field gradients, 2 runs (20 atoms, spin-polarised): 49 s (392 k-points) and 91 s (864 k-points) on 16 vCPUs (AMD EPYC)."]}}